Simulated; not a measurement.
{"series": "F as an interstitial at the grain boundaries of TiSi2 (C54)", "what_changes": "the boundary", "about": "These values are gathered from the members' own records, and the series may have further members that aren't given here. A pair of members is compared in the methods that have both. The methods disagree on it if two put it in opposite orders, each by more than any stated margin, and it's otherwise too close to tell if one is within that margin. Signs are counted likewise. A percentage is null where the mean size is within the margin. Agreement between methods doesn't show that they're right.", "quantities": [{"quantity": "segregation energy, in eV: the guest's lowest form at the boundary less its lowest in the bulk, so negative where it's bound", "methods_and_checks": ["r²SCAN relaxations, from a learned potential's search, with the other methods as single points on those structures, scaled to their own lattices. They're at 0 K, with one guest in a small periodic cell. A guest is kept to its named sort of site, in the bulk too, though it may prefer another. In our tests on 6 cases in conducting compounds, twice the area moved the lowest segregation energy by 0.03 eV on average (3% of the mean size, and at most 0.05 eV), and the change in the work of separation by 0.02 eV on average (2% of the mean size, and at most 0.03 eV). Harder searches on other potentials found a form over 0.05 eV lower, in the bulk or at the boundary, in 1 of 20 random cases, and on the faces in 1 of 20. The wider cells were of NiAl, RuAl and TiN, the searches were in those, ZrN and TaN, and neither had a silicide or an antisite. An added guest in a conducting compound has many forms. Too few measurements could be compared to pass or fail our segregation energies in conducting compounds. Against the only one, a loosely measured free energy in NiAl, r²SCAN bound the guest too strongly, by 438% of the measured size."], "members": [{"member": "(011) twin boundary", "r²SCAN": -1.11, "PBEsol": -1.21, "RPBE": -1.12}, {"member": "(101) twin boundary", "r²SCAN": -0.33, "PBEsol": -0.25, "RPBE": -0.3}, {"member": "(131) twin boundary", "r²SCAN": -1.0, "PBEsol": -1.05, "RPBE": -0.98}, {"member": "(113) twin boundary", "r²SCAN": -2.58, "PBEsol": -2.32, "RPBE": -2.38}], "agreement": {"margin": 0.05, "all methods": {"on_each_member's_sign": {"agree": 4, "disagree": 0}, "on_each_pair's_order": {"agree": 6, "disagree": 0}}, "PBEsol against r²SCAN": {"on_each_member's_sign": {"agree": 4, "disagree": 0}, "on_each_pair's_order": {"agree": 6, "disagree": 0}, "mean_difference": 0.0475, "mean_absolute_difference_as_percent_of_the_mean_size": 9.8, "mean_absolute_difference_in_changes_between_members_as_percent_of_their_mean_size": 17.6}, "RPBE against r²SCAN": {"on_each_member's_sign": {"agree": 4, "disagree": 0}, "on_each_pair's_order": {"agree": 6, "disagree": 0}, "mean_difference": 0.06, "mean_absolute_difference_as_percent_of_the_mean_size": 5.2, "mean_absolute_difference_in_changes_between_members_as_percent_of_their_mean_size": 9.3}}}, {"quantity": "change in the ideal work of separation, in eV for each guest, when the boundary is parted into two free faces, with the guest in its lowest form on or just under either face", "methods_and_checks": ["r²SCAN relaxations, from a learned potential's search, with the other methods as single points on those structures, scaled to their own lattices. They're at 0 K, with one guest in a small periodic cell. A guest is kept to its named sort of site, in the bulk too, though it may prefer another. In our tests on 6 cases in conducting compounds, twice the area moved the lowest segregation energy by 0.03 eV on average (3% of the mean size, and at most 0.05 eV), and the change in the work of separation by 0.02 eV on average (2% of the mean size, and at most 0.03 eV). Harder searches on other potentials found a form over 0.05 eV lower, in the bulk or at the boundary, in 1 of 20 random cases, and on the faces in 1 of 20. The wider cells were of NiAl, RuAl and TiN, the searches were in those, ZrN and TaN, and neither had a silicide or an antisite. An added guest in a conducting compound has many forms. Too few measurements could be compared to pass or fail our changes to cohesion in conducting compounds. r²SCAN had the right sign for 0 of 2 guests that mechanical tests find to strengthen NiAl's boundaries, or for 2 of 2 with the guest left where the cut finds it. No other compound was checked."], "members": [{"member": "(011) twin boundary", "note": "Relaxed again without the guest, the host of the lowest form on the faces ends in another form, 0.18 eV below the clean parted cell in r²SCAN. The guest's energies there count from that host. If it takes that form only once the guest has gone, they're too high by as much. A form that counts on the faces moves three or more of the host's atoms by over 0.6 Å in this narrow cell, so its energy may depend on the coverage. Relaxed again without the guest, the host of the form that the cut leaves ends in another form, 0.10 eV below the clean parted cell in r²SCAN. The guest's energies there count from that host. If it takes that form only once the guest has gone, they're too high by as much.", "r²SCAN": -3.92, "PBEsol": -3.86, "RPBE": -3.93}, {"member": "(101) twin boundary", "note": "The host's moves on the faces count from a stored cell, which moves by up to 0.6 Å with no guest. In r²SCAN, on the faces, the cell without the guest is magnetic, which may be an artefact.", "r²SCAN": -4.18, "PBEsol": -4.32, "RPBE": -4.26}, {"member": "(131) twin boundary", "r²SCAN": -3.7, "PBEsol": -3.42, "RPBE": -3.73}, {"member": "(113) twin boundary", "note": "So its faces are metastable, and the value of a guest that disturbs them is unsure by up to about 0.5 eV. ", "r²SCAN": -2.81, "PBEsol": -3.27, "RPBE": -3.05}], "agreement": {"margin": 0.05, "all methods": {"on_each_member's_sign": {"agree": 4, "disagree": 0}, "on_each_pair's_order": {"agree": 6, "disagree": 0}}, "PBEsol against r²SCAN": {"on_each_member's_sign": {"agree": 4, "disagree": 0}, "on_each_pair's_order": {"agree": 6, "disagree": 0}, "mean_difference": -0.065, "mean_absolute_difference_as_percent_of_the_mean_size": 6.4, "mean_absolute_difference_in_changes_between_members_as_percent_of_their_mean_size": 55.9}, "RPBE against r²SCAN": {"on_each_member's_sign": {"agree": 4, "disagree": 0}, "on_each_pair's_order": {"agree": 6, "disagree": 0}, "mean_difference": -0.09, "mean_absolute_difference_as_percent_of_the_mean_size": 2.5, "mean_absolute_difference_in_changes_between_members_as_percent_of_their_mean_size": 17.1}}}]}